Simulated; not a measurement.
{"formula": "Ag4RhF7", "space_group": "C2/m", "property": "orbital make-up of the electronic states", "method": {"name": "r²SCAN, with Löwdin's projections of the states", "program": "our DFT code", "known_error": "In our tests on 61 crystals, our DFT code and VASP agreed within 0.05 eV on a centre and 1 point on a share nine times in ten, but another choice of orbitals often changes a share by 10 to 60% of itself, and typically moves a centre by 0.1 eV, or by 0.3 for an early metal's d and 0.7 for a metal's p."}, "notes": ["Our DFT code projects the states on free atoms' orbitals, made orthogonal by Löwdin's method, and our own script averages over energy, so counts and shares are approximate.", "A shell's centre is the mean energy of the middle 80% of its filled states, over all its element's atoms, and its marks are the means around their 10% and 90% points. Its count includes its share of the bonds, so a formally empty shell has one too.", "What a shell has below the lowest energy that is counted, as in the 2s bands of N, O and F, is left out, so its count can be short.", "Energies are from the valence-band top, and states are counted down to −12 eV. A shell may have gaps between its marks, so its centre is a mean and needn't be a level. Weight in a distant band can pull a mark far out, and the centre too.", "The shares of the highest filled and the lowest empty state are means over any states that are degenerate with them. Those within 0.3 eV can differ, since a flatter band nearby can outweigh that state.", "The rest of the states lies in shells that aren't named, such as most elements' outer s, or in no orbital, as between the atoms. Most metals' empty p shells aren't projected on, so their neighbours' counts and shares take in part of that weight.", "The remaining notes are on the crystal's structure and ground state.", "r²SCAN puts Cu's and Ag's filled d levels too high, so such a compound's gap is typically 1 to 2 eV too narrow, and can close."], "caution": "The crystal's structure or ground state is in some doubt; see the notes after the results.", "values": {"filled_shells": {"Ag 4d": {"electrons_per_atom": 9.9, "centre_eV": -1.47, "lower_mark_eV": -3.3, "upper_mark_eV": -0.5}, "Rh 4d": {"electrons_per_atom": 7.1, "centre_eV": -2.33, "lower_mark_eV": -6.6, "upper_mark_eV": -0.3}, "F 2p": {"electrons_per_atom": 5.6, "centre_eV": -4.39, "lower_mark_eV": -6.3, "upper_mark_eV": -1.5}}, "shares_within_0.3_eV_of_the_valence_band_top_percent": {"Ag 4d": 55, "F 2p": 28, "Rh 4d": 16, "the rest": 2}, "shares_within_0.3_eV_of_the_conduction_band_bottom_percent": {"Rh 4d": 75, "F 2p": 12, "Ag 4d": 2, "the rest": 10}, "shares_of_the_highest_filled_state_percent": {"Ag 4d": 61, "F 2p": 32, "Rh 4d": 6, "the rest": 1}, "shares_of_the_lowest_empty_state_percent": {"Rh 4d": 73, "F 2p": 9, "Ag 4d": 3, "the rest": 15}}, "structure": {"cell": {"a": 15.772, "b": 3.999, "c": 5.419, "beta": 100.03}, "sites": [["Ag", "4i", 0.3011, 0, 0.8248], ["Ag", "4i", 0.4058, 0, 0.4241], ["Rh", "2a", 0, 0, 0], ["F", "2b", 0, 0.5, 0], ["F", "4i", 0.0678, 0, 0.3415], ["F", "4i", 0.109, 0, -0.1319], ["F", "4i", 0.2597, 0, 0.2732]], "relaxed_in": "r²SCAN", "starting_structure": "a calculated one from the Alexandria database"}, "ground_state": {"method": "r²SCAN", "program": "our DFT code", "energy_above_hull_meV_per_atom": 66, "magnetic_order": "none"}, "notes_on_the_results": {"notes": ["The remaining notes are on the crystal's structure and ground state.", "The crystal's relaxation moved far from the starting structure."]}, "run_times": {"this_property": ["Our DFT code, r²SCAN single point with density of states (12 atoms, 384 k-points, 2,156-point k-mesh for the density of states): 36 s on 16 vCPUs (AMD EPYC)."]}}